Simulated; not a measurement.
{"formula": "SrMnCuAs2", "space_group": "I-4m2", "property": "electric field gradients and quadrupole couplings", "method": {"name": "r²SCAN", "program": "dft", "known_error": "In our tests on 74 crystals, none a known magnet or with a U, 83 quadrupole couplings lay typically 10% from the measured ones, but small ones can be far off, and in four salts with nearly degenerate d orbitals Fe's Mössbauer splittings were mostly 1.6 to 3 times too large."}, "notes": ["The gradients are for atoms at rest. Vzz is the tensor's principal value of largest size. A coupling is the size of eQVzz/h, for the isotope's tabulated quadrupole moment Q (Stone, IAEA, INDC(NDS)-0833, 2021).", "The gradients are those of the magnetic state, whose order, uneven filling of the orbitals or slight distortion can give a site a gradient or an asymmetry that the structure's symmetry forbids. Where it makes a site's atoms differ, the largest is given. An NQR line leaves out the hyperfine field of that order, which would split it.", "The remaining notes are on the crystal's structure and ground state.", "r²SCAN can give a metal moments that are too large, or that the real one lacks, and can choose the wrong order."], "caution": "Some of these results are doubtful; see the notes after them.", "values": {"sites": {"Sr": {"Vzz_1e21_V_per_m2": 0.4, "asymmetry": 0.0, "isotope": "87Sr", "quadrupole_coupling_size_MHz": 2.95, "highest_NQR_line_MHz": 0.492}, "Mn": {"Vzz_1e21_V_per_m2": 1.84, "asymmetry": 0.0, "isotope": "55Mn", "quadrupole_coupling_size_MHz": 14.7, "highest_NQR_line_MHz": 4.4}, "Cu": {"Vzz_1e21_V_per_m2": 1.4, "asymmetry": 0.0, "Vzz_axis": "along c", "isotope": "63Cu", "quadrupole_coupling_size_MHz": 7.46, "highest_NQR_line_MHz": 3.73}, "As": {"Vzz_1e21_V_per_m2": -4.88, "asymmetry": 0.07, "isotope": "75As", "quadrupole_coupling_size_MHz": 36.7, "highest_NQR_line_MHz": 18.4}}}, "structure": {"cell": {"a": 4.058, "c": 12.503}, "sites": [["Sr", "2a", 0, 0, 0], ["Mn", "2c", 0, 0.5, 0.25], ["Cu", "2d", 0, 0.5, 0.75], ["As", "4e", 0, 0, 0.365]], "relaxed_in": "r²SCAN", "starting_structure": "a calculated one from the Alexandria database"}, "ground_state": {"method": "r²SCAN", "program": "dft", "energy_above_hull_meV_per_atom": 13, "magnetic_order": "ferromagnetic"}, "notes_on_the_results": {"notes": ["By Löwdin's projections, Cu's d orbitals hold 9.74 electrons, and dxy + dx²−y² − (dxz + dyz)/2 − dz² is 0.00, with z along the axis of Vzz. These counts move charge from anions to cations, so they compare only between sites with like neighbours, and to about 0.03 electron. A positive imbalance makes Vzz more positive, but uneven p orbitals, which aren't counted, often outweigh it.", "At Sr, Mn and As, a coarser mesh of k-points may change the gradient by up to a quarter, or by 0.04 × 10²¹ V/m² where it is small."]}, "run_times": {"this_property": ["r²SCAN single point with electric field gradients (5 atoms, 4,000 k-points, spin-polarised): 70 s on 16 vCPUs (AMD EPYC).", "r²SCAN single point with electric field gradients (5 atoms, 1,944 k-points, spin-polarised): 1.9 min on 4 vCPUs (AMD EPYC).", "r²SCAN single point (5 atoms, 864 k-points, spin-polarised): 79 s on 4 vCPUs (AMD EPYC).", "Together these used 32 vCPU-minutes."]}}